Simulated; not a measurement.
{"material": "amorphous Hf₆₂Sc₃₈ oxide", "nominal_atomic_percent": {"Hf": 22.06, "O": 64.41, "Sc": 13.52}, "how_its_cells_were_made": "The learned potential PET-MAD-S 1.6 cooled 6 melts of about 103 atoms (starting temperature 4300 to 4500 K) at 96 to 290 K/ps, with its pressure corrected to DFT's, to 45% of their starting temperature, and then to 300 K in a few ps. VASP, in r²SCAN+rVV10 without spin, then relaxed each glass's atoms and volume at 0 K. Springs kept the hot anions from pairing. So fast a quench leaves more disorder than a real glass has, and the composition may really crystallise or unmix.", "cell": "Number 6 of 6. One cell's values scatter about the glass's.", "atoms_in_the_cell": {"Hf": 23, "O": 67, "Sc": 14}, "structure": {"method": "A learned potential's quench, last relaxed in r²SCAN+rVV10 by our DFT code.", "cubic_cell_side_angstrom": 10.815, "positions_angstrom": {"Hf": [[4.2, 6.67, 5.98], [0.99, 1.53, 10.56], [5.3, 10.53, 5.61], [4.87, 5.1, 2.9], [1.88, 4.06, 3.93], [0.43, 1.49, 5.1], [7.31, 5.53, 7.75], [7.7, 4.44, 4.34], [9.69, 7.55, 10.64], [7.11, 5.51, 0.39], [9.68, 7.59, 5.35], [3.95, 2.98, 0.45], [2.06, 8.94, 0.11], [8.5, 10.57, 5.17], [5.43, 1.86, 8.43], [6.18, 0.4, 2.38], [2.98, 1.09, 2.93], [9.32, 1.63, 8.21], [7.94, 9.06, 8.09], [4.32, 6.52, 10.29], [10.0, 4.21, 10.09], [4.06, 8.35, 2.85], [1.56, 6.75, 8.15]], "O": [[4.32, 0.26, 8.63], [9.9, 0.49, 3.8], [2.06, 7.02, 10.24], [3.44, 10.5, 6.37], [9.41, 1.46, 6.16], [6.0, 9.13, 2.23], [6.05, 5.63, 9.39], [0.56, 3.53, 5.46], [0.04, 6.46, 6.54], [5.69, 2.61, 10.33], [3.07, 4.06, 2.14], [0.96, 2.34, 3.2], [6.46, 0.16, 0.36], [4.04, 8.71, 10.45], [0.27, 8.52, 4.34], [8.62, 5.88, 9.67], [10.71, 7.92, 8.93], [9.09, 3.73, 8.31], [5.44, 1.58, 6.35], [7.12, 10.27, 6.66], [2.93, 2.29, 9.52], [4.81, 1.8, 2.08], [8.14, 8.7, 10.16], [8.81, 6.24, 4.06], [3.1, 7.94, 4.54], [8.51, 6.92, 1.43], [3.85, 7.05, 8.32], [10.66, 5.8, 0.48], [2.5, 9.51, 1.99], [5.35, 6.97, 3.76], [8.54, 4.05, 0.77], [1.91, 8.55, 7.32], [3.21, 4.76, 10.26], [0.71, 4.85, 8.62], [4.39, 10.46, 3.68], [3.49, 6.73, 1.69], [8.07, 7.24, 7.2], [5.86, 5.65, 6.35], [3.21, 2.43, 4.35], [1.57, 10.38, 9.59], [2.63, 5.55, 6.89], [5.82, 3.74, 4.2], [6.85, 0.41, 4.3], [9.18, 3.61, 3.38], [8.39, 4.64, 6.19], [6.96, 5.39, 2.63], [0.93, 0.12, 6.53], [3.58, 5.08, 4.59], [0.52, 1.79, 8.53], [6.07, 8.91, 8.76], [5.96, 7.16, 0.65], [4.8, 3.66, 7.8], [9.58, 2.06, 10.36], [8.27, 8.79, 4.2], [7.37, 1.55, 8.74], [9.35, 10.5, 8.69], [9.55, 9.26, 6.51], [5.28, 4.64, 0.95], [0.12, 0.5, 1.29], [2.61, 1.44, 1.0], [0.81, 5.37, 2.86], [7.9, 1.46, 1.98], [2.69, 2.58, 6.82], [5.03, 8.54, 6.29], [0.79, 3.46, 0.38], [0.2, 8.57, 1.01], [1.61, 0.02, 4.04]], "Sc": [[2.8, 3.94, 8.28], [1.98, 9.38, 5.44], [0.37, 9.8, 2.68], [4.19, 9.09, 8.11], [4.48, 3.26, 5.76], [2.47, 0.94, 7.81], [0.23, 9.7, 8.03], [7.24, 7.51, 2.96], [1.8, 5.39, 0.98], [10.39, 4.55, 6.85], [9.68, 5.36, 2.31], [6.19, 9.07, 10.77], [9.81, 1.94, 2.24], [7.51, 1.86, 0.02]]}}, "density": {"method": "The volume that VASP's r²SCAN+rVV10 gave after the learned potential's quench.", "known_error": "It was 4% from the measured density (root mean square) in 45 oxide glasses and dense films.", "g_per_cm3": 7.62}, "thermal_conductivity": {"method": "Calculated by the harmonic theory of Allen and Feldman, in r²SCAN+rVV10 without spin, by our plane-wave PAW DFT code. That relaxed the cell's atoms again at its volume, to 0.003 eV/Å, and found its force constants by perturbation theory, at 500 eV and Γ. They were interpolated to 4×4×4 wavevectors, with the long-ranged forces of the Born charges. A mode's diffusivity sums its couplings to the others by the heat flux, and we gave that sum's delta function a Gaussian's standard deviation of 1.1 meV, which is four spacings of the lower half of the modes. The modes have Bose–Einstein statistics, and the structure is frozen at every temperature. Anharmonicity, the long free paths of sound waves, any electrons' heat and a film's interfaces are left out.", "known_error": "It usually reads low, and it failed its check on films. For about 55 bulk oxide glasses at room temperature, it gave a median 0.8 of the measured value, and 0.65 to 1.1 for eight in ten. About a quarter of those were measured as diffusivities, which we multiplied by our own heat capacities. For 19 oxide and nitride films the median was 0.8 too, but that range was 0.5 to 1.6, and it predicted the changes between one laboratory's films no better than assuming none. In–Zn and In–Ga–Zn oxides read 0.45 to 0.75, and no oxide of Hf or Zr could be checked. Other temperatures are nearly unchecked, and the cold values can be much lower still, as Si₃N₄'s was at 100 K.", "at_300_k_w_per_m_k": 0.879, "along_x_y_and_z_at_300_k_w_per_m_k": [0.919, 0.846, 0.873], "by_temperature_w_per_m_k": {"100 K": 0.4, "150 K": 0.576, "200 K": 0.711, "250 K": 0.81, "300 K": 0.879, "400 K": 0.966, "500 K": 1.01, "600 K": 1.04}}, "dielectric_response": {"method": "Perturbation theory in r²SCAN+rVV10 by our DFT code, on a shifted 2×2×2 mesh, with the ions' part from the harmonic modes at Γ. One soft mode can dominate that part in a cell.", "known_error": "These weren't themselves checked against measurements. In 356 oxide cells both constants were a median 2% above those of a method in VASP, whose static constant erred by about 25% against measured oxides. That one was 1.6 to 1.8 times too high for five of nine films with much La or Zr, and only 0.4 to 0.6 of the four highest measured constants, those of Nb₂O₅, SrTa₂O₆, LaLuO₃ and a bismuth borate.", "electronic_dielectric_constant": 4.38, "static_dielectric_constant": 21.5, "mean_born_charges_e": {"Hf": 4.95, "O": -2.5, "Sc": 3.86}}, "notes_on_the_results": {"remarks": ["1 of the 6 melts showed Bragg peaks at first, and ended amorphous only when cooled again, faster."]}, "run_times": ["r²SCAN+rVV10 relaxation, perturbation theory with a field and Allen–Feldman sums in our DFT code (104 atoms): 826 s on 16 vCPUs (AMD EPYC)."]}